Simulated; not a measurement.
{"formula": "Ag5Au6Sn", "space_group": "Immm", "property": "relaxed structure and formation energy", "method": {"name": "r²SCAN", "program": "dft", "known_error": "On alloys and other crystals with few anions or none in our tests, it missed measured formation enthalpies by 0.05 eV per atom and volumes by 1.5% on average. Its competing phases and elements may have used any of our builds. Put on one zero, their energies agreed within 0.13 meV per atom in nine of ten, but about one magnetic run in fifty ended in another state."}, "notes": ["A learned potential took the relaxation's first steps, and DFT finished it. No distortion of lower symmetry was looked for, except any that an order of spins or orbitals brings, so the crystal may be unstable against one.", "The values with spin–orbit coupling rest on a further run, with no atom moved. All the others leave it out.", "The hull is built from a list of measured and predicted phases of these elements, in the same method. Most of those were relaxed by a learned potential and then loosely by DFT, which in a few left the potential's cell as it was.", "In our tests the cohesive energies of 22 transition metals missed by 0.4 eV per atom on average, and a compound carries its elements' errors in proportion.", "The states at the Fermi level are averaged over about 0.1 eV.", "A label such as Ag1 counts that element's sites, in the structure's order.", "The formation energy is relative to fcc Ag, fcc Au and grey Sn.", "Our list of phases has no other structure of this formula, so none was compared.", "r²SCAN puts grey tin, the reference for Sn, about 0.1 eV per atom too far below white tin, the metal (against the real difference in Mehl et al., arXiv:2010.07168). So a metal's formation energy can be about 0.1 eV too high for each Sn atom, as our fit to measured intermetallics also finds, with a wide scatter. That changes its energy above the hull only where elemental Sn is a competing phase."], "values": {"formation_energy_eV_per_atom": -0.055, "energy_above_hull_meV_per_atom": 32, "cohesive_energy_eV_per_atom": 3.23, "band_gap_eV": 0.0, "states_at_fermi_level_per_eV_per_atom": 0.28, "unenhanced_sommerfeld_coefficient_mJ_per_K2_per_mol_of_atoms": 0.66, "density_g_per_cm3": 14.26, "volume_Å3_per_atom": 17.86, "magnetic_order": "none", "formation_energy_with_spin_orbit_eV_per_atom": -0.051, "band_gap_with_spin_orbit_eV": 0.0, "states_at_fermi_level_with_spin_orbit_per_eV_per_atom": 0.29, "dimensions_of_bonding": 3, "is_polar": false, "nearest_neighbours_Å": {"Ag–Au": 2.85, "Au–Sn": 2.92}, "neighbours": {"Ag1": "8 Au (4 at 2.92 and 4 at 2.93 Å) and 4 Ag at 2.93 Å [cuboctahedron]", "Ag2": "8 Au (2 at 2.85, 4 at 2.92 and 2 at 2.98 Å), 2 Ag at 2.93 Å and 2 Sn at 3.02 Å [cuboctahedron]", "Ag3": "8 Au (2 at 2.89, 4 at 2.92 and 2 at 2.94 Å) and 4 Ag at 2.93 Å [cuboctahedron]", "Au1": "6 Ag (2 at 2.89, 2 at 2.92 and 2 at 2.98 Å), 2 Sn at 2.92 Å and 4 Au at 2.97 Å [cuboctahedron]", "Au2": "7 Ag at 2.85 to 2.94 Å, 1 Sn at 2.93 Å and 4 Au (2 at 2.94 and 2 at 2.97 Å) [cuboctahedron]", "Sn": "8 Au (4 at 2.92 and 4 at 2.93 Å) and 4 Ag at 3.02 Å [cuboctahedron]"}, "lowest_mixture_of_other_formulas": [{"formula": "AgAu", "space_group": "P4/mmm", "share_of_atoms": 0.833, "formation_energy_eV_per_atom": -0.079, "structure_is_by_analogy": true}, {"formula": "AuSn", "space_group": "P6_3/mmc", "share_of_atoms": 0.167, "formation_energy_eV_per_atom": -0.13, "structure_is_from": "the Materials Project"}], "energy_above_that_mixture_meV_per_atom": 32}, "structure": {"cell": {"a": 4.186, "b": 8.151, "c": 12.56}, "sites": [["Ag", "2a", 0, 0, 0], ["Ag", "4i", 0, 0, 0.3265], ["Ag", "4j", 0.5, 0, 0.1634], ["Au", "4h", 0, 0.2502, 0.5], ["Au", "8l", 0, 0.2505, 0.1679], ["Sn", "2d", 0.5, 0, 0.5]], "relaxed_in": "r²SCAN", "before_relaxation": {"source": "a calculated one from the Alexandria database", "space_group": "Immm", "cell": {"a": 4.08, "b": 8.424, "c": 12.86}, "sites": [["Ag", "2a", 0, 0, 0], ["Ag", "4i", 0, 0, 0.3271], ["Ag", "4j", 0.5, 0, 0.164], ["Au", "4h", 0, 0.252, 0.5], ["Au", "8l", 0, 0.2498, 0.168], ["Sn", "2d", 0.5, 0, 0.5]]}}, "notes_on_the_results": {"notes": ["The relaxed crystal is itself among the listed phases, one from Alexandria.", "No lower state came from starting with parallel spins."]}, "run_times": {"relaxation_and_ground_state": ["The learned potential PET-MAD, first guess at the structure, which DFT may not use (12 atoms): 11 s on 4 vCPUs (AMD EPYC).", "r²SCAN single point, 5 runs (12 atoms): from 16 s (144 k-points, light settings) to 40 s (384 k-points) on 4 vCPUs (Intel Xeon), summing to 2.2 min.", "r²SCAN relaxation, 2 runs (12 atoms): 16 s (384 k-points, 4 steps) and 18 s (189 k-points, 7 steps) on 16 vCPUs (Intel Xeon).", "r²SCAN single point with band energies (12 atoms, 288 k-points, bands at 193 k-points): 20 s on 16 vCPUs (Intel Xeon).", "r²SCAN single point with density of states (12 atoms, 128 k-points, 1,024-point k-mesh for the density of states): 9 s on 16 vCPUs (AMD EPYC).", "r²SCAN+SOC single point with density of states (12 atoms, 128 k-points, 1,024-point k-mesh for the density of states): 37 s on 16 vCPUs (AMD EPYC).", "Together these used 36 vCPU-minutes."]}}